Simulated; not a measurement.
{"material": "Pt(111) on CaF₂(110) (fluorite structure)", "family": "metal films on oxides and halides", "design": {"metal": "Pt(111)", "substrate": "CaF2(110)"}, "interface": "Pt(111) on CaF₂(110) (fluorite structure)", "metal_structure": "fcc", "model": "A clean film on a clean face, at 0 K. It is strained to a common cell with at least six of its atoms to a layer, and never to a smaller one or a multiple of that, even where the two lattices match, so it usually meets the face at many different sites. The work of adhesion is the work to part them, or twice the metal's surface energy if that is less. The contact angle follows from it by the Young–Dupré equation.", "method": "r²SCAN+rVV10 with PAW at 450 eV, in the DFT code. The learned potential PET-MAD searched for the face's reconstruction and the film's placing, and DFT relaxed the lowest that it found, with the ceramic's lower half held and the film's outer layers rigid. There is no dipole correction. Each material's crystal and surface energy, and an insulator's band edges, were calculated once beforehand, and aren't among this design's timed runs.", "check_against_measurements": {"summary": "The work of adhesion was compared with published wetting, mostly read at second hand (Harding 1970, Ogino 1973, Li 1992, Gladkikh 2015, and others). Nearly all is of liquid drops, whose works were divided by 0.78, the median ratio of the liquids' measured tensions to the calculated surface energies. On 46 pairs, changes were 0.73 J/m² off, against 0.84 for predicting none, but changes of substrate alone were no better than predicting none, and Fe, Co and Ni on silica came out about 1 J/m² too low. So the least change is supported only for a change of metal. A single contact angle, fitted to all pairs, does better, at 0.60. Pairs that reacted in the laboratory were left out, though some are allowed here, such as Ti on MgO. The angle was not scored, and the height and the barrier are unchecked. Three pairs that were found later, on Y₂O₃ and BaTiO₃, were missed by 0.4 to 0.6 J/m², and leave those figures nearly as they are. Only 16 of the listed crystals were compared, so the rest are unchecked, as are films of Sb, Bi and compounds.", "properties": {"work of adhesion": {"bar": "missed, with an error in a change of 0.73 J/m² where at most 0.45 was allowed, and 73% of signs right where 80% were needed", "least_change_taken_as_resolved": "0.8 J/m²"}}, "failed": {"a work of adhesion's change between two substrates": "an error in a change of 0.68 J/m², against a bar of 0.45 and 0.60 for predicting no change"}}, "work_of_adhesion_J_per_m2": 0.58, "work_to_part_J_per_m2": 0.58, "work_to_part_before_sides_relax_J_per_m2": 0.6, "work_to_part_by_PET_MAD_J_per_m2": 0.34, "given_back_as_sides_relax_J_per_m2": {"film": 0.01, "ceramic": 0.01}, "contact_angle_degrees": 136, "metal_surface_energy_J_per_m2": 2.1, "ceramic_surface_energy_mean_of_both_faces_J_per_m2": 0.86, "first_layer_above_highest_ceramic_atom_angstrom": 2.72, "first_layer_to_nearest_ceramic_atom": {"Pt–F": {"least_angstrom": 2.71, "mean_angstrom": 3.13, "film_atoms": 16, "film_atoms_near_the_least": 6, "near_means_within_angstrom": 0.35}, "Pt–Ca": {"least_angstrom": 2.97, "mean_angstrom": 3.52, "film_atoms": 16, "film_atoms_near_the_least": 5, "near_means_within_angstrom": 0.35}}, "in_the_top_angstrom_of_a_cell_of_the_bare_face": "2 F and 1 Ca", "area_angstrom2": 103.7, "film_principal_strains": [-0.0043, -0.0244], "angle_as_laid_between_film_shortest_in_plane_bond_and_face_shortest_repeat_degrees": 29.5, "k_mesh": [5, 2, 1], "electron_barrier_with_HSE06_edges_eV": 5.73, "ceramic_HSE06_gap_on_its_mesh_eV": 9.53, "barrier_range_over_the_middle_atoms_eV": 0.36, "barrier_definition": "The bulk's HSE06 conduction edge, lined up on the electrostatic potential at the slab's middle atoms, less the slab's r²SCAN+rVV10 Fermi level. The range is the span of those atoms' line-ups. That span is between single sites of a thin, relaxed slab, and isn't the mean's error. In 173 test designs the innermost atoms alone moved the mean by at most about 0.25 eV.", "bulk_HSE06_and_r2SCAN_edges_seconds_on_16_CPUs": 4, "structure_relaxed_by_PET_MAD": {"cell_angstrom": [[0.0, 5.416, 0.0], [-19.149, 0.0, 0.0], [0.0, 0.0, 28.498]], "elements": ["F", "F", "F", "F", "F", "F", "F", "F", "F", "F", "Ca", "Ca", "Ca", "Ca", "Ca", "F", "F", "F", "F", "F", "F", "F", "F", "F", "F", "Ca", "Ca", "Ca", "Ca", "Ca", "F", "F", "F", "F", "F", "F", "F", "F", "F", "F", "Ca", "Ca", "Ca", "Ca", "Ca", "F", "F", "F", "F", "F", "F", "F", "F", "F", "F", "Ca", "Ca", "Ca", "Ca", "Ca", "F", "F", "F", "F", "F", "F", "F", "F", "F", "F", "Ca", "Ca", "Ca", "Ca", "Ca", "Pt", "Pt", "Pt", "Pt", "Pt", "Pt", "Pt", "Pt", "Pt", "Pt", "Pt", "Pt", "Pt", "Pt", "Pt", "Pt", "Pt", "Pt", "Pt", "Pt", "Pt", "Pt", "Pt", "Pt", "Pt", "Pt", "Pt", "Pt", "Pt", "Pt", "Pt", "Pt", "Pt", "Pt", "Pt", "Pt", "Pt", "Pt", "Pt", "Pt", "Pt", "Pt", "Pt", "Pt", "Pt", "Pt", "Pt", "Pt", "Pt", "Pt", "Pt", "Pt", "Pt", "Pt", "Pt", "Pt", "Pt", "Pt", "Pt", "Pt", "Pt", "Pt", "Pt", "Pt"], "positions_angstrom": [[-13.404, 4.127, 5.501], [-9.575, 4.127, 5.501], [-5.745, 4.127, 5.501], [-1.915, 4.127, 5.501], [-17.234, 4.127, 5.501], [-13.404, 1.294, 5.5], [-9.575, 1.294, 5.5], [-5.745, 1.294, 5.5], [-1.915, 1.294, 5.5], [-17.234, 1.294, 5.5], [-15.319, 0.002, 5.657], [-11.49, 0.002, 5.657], [-7.66, 0.002, 5.657], [-3.83, 0.002, 5.657], [-0.0, 0.002, 5.657], [-15.319, 1.362, 7.443], [-11.49, 1.362, 7.443], [-7.66, 1.362, 7.443], [-3.83, 1.362, 7.443], [-0.0, 1.362, 7.443], [-15.319, 4.058, 7.443], [-11.49, 4.058, 7.443], [-7.66, 4.058, 7.443], [-3.83, 4.058, 7.443], [-0.0, 4.058, 7.443], [-13.404, 2.71, 7.361], [-9.574, 2.71, 7.361], [-5.745, 2.71, 7.361], [-1.915, 2.71, 7.361], [-17.234, 2.71, 7.361], [-13.404, 4.062, 9.341], [-9.574, 4.062, 9.341], [-5.745, 4.062, 9.341], [-1.915, 4.062, 9.341], [-17.234, 4.062, 9.341], [-13.404, 1.354, 9.341], [-9.574, 1.354, 9.341], [-5.745, 1.354, 9.341], [-1.915, 1.354, 9.341], [-17.234, 1.354, 9.341], [-15.319, 0.0, 9.342], [-11.489, 0.0, 9.342], [-7.66, 0.0, 9.342], [-3.83, 0.0, 9.342], [0.0, 0.0, 9.342], [-15.315, 1.357, 11.255], [-11.498, 1.357, 11.253], [-7.641, 1.362, 11.269], [-3.843, 1.366, 11.306], [-0.013, 1.363, 11.26], [-15.316, 4.054, 11.251], [-11.494, 4.053, 11.251], [-7.653, 4.058, 11.265], [-3.832, 4.068, 11.305], [-0.014, 4.058, 11.261], [-13.408, 2.704, 11.323], [-9.586, 2.707, 11.317], [-5.758, 2.72, 11.344], [-1.908, 2.714, 11.338], [-17.227, 2.706, 11.315], [-13.404, 4.082, 13.238], [-9.585, 4.095, 13.22], [-5.773, 4.121, 13.299], [-1.888, 4.115, 13.299], [-17.231, 4.094, 13.21], [-13.409, 1.296, 13.244], [-9.594, 1.314, 13.21], [-5.79, 1.347, 13.347], [-1.883, 1.336, 13.292], [-17.225, 1.312, 13.213], [-15.316, -0.008, 13.065], [-11.501, -0.006, 13.061], [-7.703, 0.003, 13.076], [-3.832, 0.015, 13.114], [0.032, 0.003, 13.069], [-1.517, 1.464, 15.968], [-18.232, 0.111, 16.06], [-6.266, 1.462, 15.951], [-3.884, 0.108, 16.104], [-1.518, 4.165, 15.972], [-18.248, 2.819, 16.012], [-11.054, 1.467, 16.034], [-8.684, 0.109, 16.057], [-6.267, 4.163, 15.963], [-3.893, 2.815, 16.027], [-15.863, 1.468, 16.034], [-13.461, 0.11, 16.024], [-11.052, 4.166, 16.044], [-8.683, 2.817, 16.007], [-15.862, 4.168, 16.044], [-13.464, 2.818, 15.997], [-1.833, 2.821, 18.367], [-18.598, 1.476, 18.397], [-6.625, 2.82, 18.352], [-4.231, 1.476, 18.424], [-1.836, 0.114, 18.364], [-18.599, 4.175, 18.397], [-11.415, 2.824, 18.406], [-9.014, 1.474, 18.404], [-6.624, 0.115, 18.347], [-4.233, 4.17, 18.424], [-16.2, 2.824, 18.411], [-13.808, 1.476, 18.383], [-11.417, 0.117, 18.4], [-9.015, 4.174, 18.404], [-16.204, 0.117, 18.406], [-13.808, 4.179, 18.381], [-2.207, 4.182, 20.732], [0.186, 2.828, 20.732], [-6.994, 4.182, 20.732], [-4.601, 2.828, 20.732], [-2.207, 1.474, 20.732], [0.186, 0.12, 20.732], [-11.782, 4.182, 20.732], [-9.388, 2.828, 20.732], [-6.994, 1.474, 20.732], [-4.601, 0.12, 20.732], [-16.569, 4.182, 20.732], [-14.175, 2.828, 20.732], [-11.782, 1.474, 20.732], [-9.388, 0.12, 20.732], [-16.569, 1.474, 20.732], [-14.175, 0.12, 20.732], [-0.611, 1.474, 22.998], [-17.367, 0.12, 22.998], [-5.399, 1.474, 22.998], [-3.005, 0.12, 22.998], [-0.611, 4.182, 22.998], [-17.367, 2.828, 22.998], [-10.186, 1.474, 22.998], [-7.792, 0.12, 22.998], [-5.399, 4.182, 22.998], [-3.005, 2.828, 22.998], [-14.973, 1.474, 22.998], [-12.58, 0.12, 22.998], [-10.186, 4.182, 22.998], [-7.792, 2.828, 22.998], [-14.973, 4.182, 22.998], [-12.58, 2.828, 22.998]]}, "structure_relaxed_by_DFT": {"cell_angstrom": [[0.0, 5.416, 0.0], [-19.149, 0.0, 0.0], [0.0, 0.0, 28.498]], "elements": ["F", "F", "F", "F", "F", "F", "F", "F", "F", "F", "Ca", "Ca", "Ca", "Ca", "Ca", "F", "F", "F", "F", "F", "F", "F", "F", "F", "F", "Ca", "Ca", "Ca", "Ca", "Ca", "F", "F", "F", "F", "F", "F", "F", "F", "F", "F", "Ca", "Ca", "Ca", "Ca", "Ca", "F", "F", "F", "F", "F", "F", "F", "F", "F", "F", "Ca", "Ca", "Ca", "Ca", "Ca", "F", "F", "F", "F", "F", "F", "F", "F", "F", "F", "Ca", "Ca", "Ca", "Ca", "Ca", "Pt", "Pt", "Pt", "Pt", "Pt", "Pt", "Pt", "Pt", "Pt", "Pt", "Pt", "Pt", "Pt", "Pt", "Pt", "Pt", "Pt", "Pt", "Pt", "Pt", "Pt", "Pt", "Pt", "Pt", "Pt", "Pt", "Pt", "Pt", "Pt", "Pt", "Pt", "Pt", "Pt", "Pt", "Pt", "Pt", "Pt", "Pt", "Pt", "Pt", "Pt", "Pt", "Pt", "Pt", "Pt", "Pt", "Pt", "Pt", "Pt", "Pt", "Pt", "Pt", "Pt", "Pt", "Pt", "Pt", "Pt", "Pt", "Pt", "Pt", "Pt", "Pt", "Pt", "Pt"], "positions_angstrom": [[-13.404, 4.127, 5.501], [-9.575, 4.127, 5.501], [-5.745, 4.127, 5.501], [-1.915, 4.127, 5.501], [-17.234, 4.127, 5.501], [-13.404, 1.294, 5.5], [-9.575, 1.294, 5.5], [-5.745, 1.294, 5.5], [-1.915, 1.294, 5.5], [-17.234, 1.294, 5.5], [-15.319, 0.002, 5.657], [-11.49, 0.002, 5.657], [-7.66, 0.002, 5.657], [-3.83, 0.002, 5.657], [-0.0, 0.002, 5.657], [-15.319, 1.362, 7.443], [-11.49, 1.362, 7.443], [-7.66, 1.362, 7.443], [-3.83, 1.362, 7.443], [-0.0, 1.362, 7.443], [-15.319, 4.058, 7.443], [-11.49, 4.058, 7.443], [-7.66, 4.058, 7.443], [-3.83, 4.058, 7.443], [-0.0, 4.058, 7.443], [-13.404, 2.71, 7.361], [-9.574, 2.71, 7.361], [-5.745, 2.71, 7.361], [-1.915, 2.71, 7.361], [-17.234, 2.71, 7.361], [-13.404, 4.062, 9.341], [-9.574, 4.062, 9.341], [-5.745, 4.062, 9.341], [-1.915, 4.062, 9.341], [-17.234, 4.062, 9.341], [-13.404, 1.354, 9.341], [-9.574, 1.354, 9.341], [-5.745, 1.354, 9.341], [-1.915, 1.354, 9.341], [-17.234, 1.354, 9.341], [-15.319, 0.0, 9.342], [-11.489, 0.0, 9.342], [-7.66, 0.0, 9.342], [-3.83, 0.0, 9.342], [0.0, 0.0, 9.342], [-15.314, 1.354, 11.237], [-11.495, 1.354, 11.237], [-7.641, 1.362, 11.248], [-3.835, 1.366, 11.279], [-0.014, 1.362, 11.242], [-15.312, 4.051, 11.235], [-11.496, 4.051, 11.236], [-7.649, 4.057, 11.244], [-3.828, 4.064, 11.275], [-0.012, 4.056, 11.243], [-13.404, 2.7, 11.3], [-9.583, 2.704, 11.296], [-5.752, 2.717, 11.315], [-1.906, 2.712, 11.315], [-17.226, 2.705, 11.294], [-13.406, 4.081, 13.189], [-9.579, 4.099, 13.15], [-5.765, 4.125, 13.227], [-1.89, 4.123, 13.231], [-17.232, 4.099, 13.148], [-13.405, 1.285, 13.176], [-9.588, 1.303, 13.146], [-5.777, 1.33, 13.266], [-1.884, 1.328, 13.237], [-17.222, 1.302, 13.145], [-15.317, -0.011, 13.04], [-11.495, -0.012, 13.042], [-7.693, 0.001, 13.047], [-3.828, 0.01, 13.079], [0.032, 0.003, 13.045], [-1.479, 1.47, 15.947], [-18.197, 0.116, 16.017], [-6.241, 1.47, 15.937], [-3.844, 0.113, 16.048], [-1.479, 4.17, 15.952], [-18.219, 2.824, 15.977], [-11.025, 1.476, 16.001], [-8.645, 0.116, 16.02], [-6.24, 4.171, 15.947], [-3.861, 2.82, 15.999], [-15.828, 1.477, 16.003], [-13.426, 0.122, 15.988], [-11.022, 4.176, 16.008], [-8.651, 2.824, 15.98], [-15.826, 4.175, 16.01], [-13.433, 2.829, 15.96], [-1.839, 2.82, 18.332], [-18.604, 1.475, 18.344], [-6.63, 2.819, 18.319], [-4.237, 1.474, 18.363], [-1.837, 0.114, 18.327], [-18.603, 4.173, 18.343], [-11.423, 2.823, 18.356], [-9.02, 1.475, 18.355], [-6.626, 0.114, 18.313], [-4.237, 4.169, 18.362], [-16.207, 2.824, 18.362], [-13.812, 1.476, 18.336], [-11.418, 0.117, 18.346], [-9.02, 4.172, 18.355], [-16.204, 0.117, 18.353], [-13.812, 4.178, 18.336], [-2.223, 4.177, 20.659], [0.171, 2.823, 20.659], [-7.01, 4.177, 20.659], [-4.616, 2.823, 20.659], [-2.223, 1.469, 20.659], [0.171, 0.115, 20.659], [-11.797, 4.177, 20.659], [-9.404, 2.823, 20.659], [-7.01, 1.469, 20.659], [-4.616, 0.115, 20.659], [-16.585, 4.177, 20.659], [-14.191, 2.823, 20.659], [-11.797, 1.469, 20.659], [-9.404, 0.115, 20.659], [-16.585, 1.469, 20.659], [-14.191, 0.115, 20.659], [-0.627, 1.469, 22.925], [-17.382, 0.115, 22.925], [-5.414, 1.469, 22.925], [-3.021, 0.115, 22.925], [-0.627, 4.177, 22.925], [-17.382, 2.823, 22.925], [-10.202, 1.469, 22.925], [-7.808, 0.115, 22.925], [-5.414, 4.177, 22.925], [-3.021, 2.823, 22.925], [-14.989, 1.469, 22.925], [-12.595, 0.115, 22.925], [-10.202, 4.177, 22.925], [-7.808, 2.823, 22.925], [-14.989, 4.177, 22.925], [-12.595, 2.823, 22.925]]}, "run_times": ["search of a film's placings with PET-MAD (139 atoms): 77 s on 16 vCPUs (Intel Xeon).", "r²SCAN+rVV10 relaxation of a slab, 5 runs (64 to 139 atoms): 42 to 640 s each on 16 vCPUs (AMD EPYC, Intel Xeon).", "r²SCAN+rVV10 levels of a slab (139 atoms): 200 s on 16 vCPUs (AMD EPYC)."]}